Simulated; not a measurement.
{"formula": "Ni9SiSb2", "space_group": "P4/mmm", "property": "relaxed structure and formation energy", "method": {"name": "r²SCAN", "program": "dft", "known_error": "On alloys and other crystals with few anions or none in our tests, it missed measured formation enthalpies by 0.05 eV per atom and volumes by 1.5% on average. Its competing phases and elements may have used any of our builds. Put on one zero, their energies agreed within 0.13 meV per atom in nine of ten, but about one magnetic run in fifty ended in another state."}, "notes": ["A learned potential took the relaxation's first steps, and DFT finished it. No distortion of lower symmetry was looked for, except any that an order of spins or orbitals brings, so the crystal may be unstable against one.", "The values with spin–orbit coupling rest on a further run, with no atom moved. All the others leave it out.", "The hull is built from a list of measured and predicted phases of these elements, in the same method. Most of those were relaxed by a learned potential and then loosely by DFT, which in a few left the potential's cell as it was.", "In our tests the cohesive energies of 22 transition metals missed by 0.4 eV per atom on average, and a compound carries its elements' errors in proportion.", "The states at the Fermi level are averaged over about 0.1 eV.", "A label such as Ni1 counts that element's sites, in the structure's order.", "The formation energy is relative to ferromagnetic fcc Ni, diamond Si and rhombohedral Sb.", "Our list of phases has no other structure of this formula, so none was compared."], "structure": {"cell": {"a": 3.632, "c": 10.782}, "sites": [["Ni", "1a", 0, 0, 0], ["Ni", "2e", 0, 0.5, 0.5], ["Ni", "2g", 0, 0, 0.3266], ["Ni", "4i", 0, 0.5, 0.1508], ["Si", "1c", 0.5, 0.5, 0], ["Sb", "2h", 0.5, 0.5, 0.3258]], "relaxed_in": "r²SCAN", "before_relaxation": {"source": "a calculated one from the Alexandria database", "space_group": "P4/mmm", "cell": {"a": 3.675, "c": 10.884}, "sites": [["Ni", "1a", 0, 0, 0], ["Ni", "2e", 0, 0.5, 0.5], ["Ni", "2g", 0, 0, 0.327], ["Ni", "4i", 0, 0.5, 0.1506], ["Si", "1c", 0.5, 0.5, 0], ["Sb", "2h", 0.5, 0.5, 0.3256]]}}, "values": {"formation_energy_eV_per_atom": -0.191, "energy_above_hull_meV_per_atom": 40, "cohesive_energy_eV_per_atom": 4.49, "band_gap_eV": 0.0, "states_at_fermi_level_per_eV_per_atom": 0.64, "unenhanced_sommerfeld_coefficient_mJ_per_K2_per_mol_of_atoms": 1.5, "density_g_per_cm3": 9.34, "volume_Å3_per_atom": 11.85, "magnetic_order": "none", "formation_energy_with_spin_orbit_eV_per_atom": -0.189, "band_gap_with_spin_orbit_eV": 0.0, "states_at_fermi_level_with_spin_orbit_per_eV_per_atom": 0.64, "dimensions_of_bonding": 3, "is_polar": false, "nearest_neighbours_Å": {"Ni–Ni": 2.44, "Ni–Si": 2.44, "Ni–Sb": 2.57}, "neighbours": {"Ni1": "8 Ni at 2.44 Å and 4 Si at 2.57 Å [cuboctahedron]", "Ni2": "8 Ni (4 at 2.57 and 4 at 2.61 Å) and 4 Sb at 2.61 Å [cuboctahedron]", "Ni3": "4 Sb at 2.57 Å and 8 Ni (4 at 2.61 and 4 at 2.62 Å) [cuboctahedron]", "Ni4": "8 Ni (2 at 2.44, 4 at 2.57 and 2 at 2.62 Å), 2 Si at 2.44 Å and 2 Sb at 2.62 Å [cuboctahedron]", "Si": "12 Ni (8 at 2.44 and 4 at 2.57 Å) [cuboctahedron]", "Sb": "12 Ni (4 at 2.57, 4 at 2.61 and 4 at 2.62 Å) [cuboctahedron]"}, "shortest_distances_of_other_pairs_Å": {"Si–Sb": 3.51, "Si–Si": 3.63, "Sb–Sb": 3.63}, "lowest_mixture_of_other_formulas": [{"formula": "NiSb", "space_group": "P6_3/mmc", "share_of_atoms": 0.333, "formation_energy_eV_per_atom": -0.255, "structure_is_from": "the Materials Project"}, {"formula": "Ni3Si", "space_group": "Pm-3m", "share_of_atoms": 0.333, "formation_energy_eV_per_atom": -0.437, "structure_is_from": "the Materials Project"}, {"formula": "Ni", "share_of_atoms": 0.333}], "energy_above_that_mixture_meV_per_atom": 40}, "notes_on_the_results": {"notes": ["The relaxed crystal is itself among the listed phases, one from Alexandria.", "No lower state came from starting with parallel or opposed spins."]}, "run_times": {"relaxation_and_ground_state": ["The learned potential PET-OMat, first guess at the structure, which DFT may not use (12 atoms): 14 s on 4 vCPUs (Intel Xeon).", "r²SCAN single point, 2 runs (12 atoms): 14 s (100 k-points, spin-polarised) and 39 s (588 k-points) on 4 vCPUs (Intel Xeon).", "r²SCAN relaxation (12 atoms, 256 k-points, 6 steps): 27 s on 4 vCPUs (Intel Xeon 6975P-C).", "r²SCAN single point, 10 runs (light settings): from 8 s (12 atoms, 256 k-points) to 4.8 min (24 atoms, 128 k-points, spin-polarised) on 4 vCPUs, summing to 8.5 min.", "r²SCAN single point with band energies (12 atoms, 324 k-points, bands at 170 k-points): 27 s on 4 vCPUs (Intel Xeon 6975P-C).", "r²SCAN single point with density of states (12 atoms, 128 k-points, 1,024-point k-mesh for the density of states): 18 s on 4 vCPUs (Intel Xeon 6975P-C).", "r²SCAN+SOC single point with density of states (12 atoms, 128 k-points, 1,024-point k-mesh for the density of states): 25 s on 16 vCPUs (AMD EPYC).", "Together these used 50 vCPU-minutes."]}}